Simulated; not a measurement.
{"formula": "La2Ni3RuSb4", "space_group": "P-4m2", "property": "Mössbauer parameters", "of": {"nucleus": "121Sb"}, "method": {"name": "r²SCAN", "program": "dft", "known_error": "In our tests its isomer shifts missed 16 measured ones by 0.5 mm/s on average, and its quadrupole couplings missed 83 measured ones of various elements, three of them Sb's, by 10% in the median."}, "notes": ["The parameters are for atoms at rest. Velocities are for the γ ray of 37.13 keV. The coupling is eQVzz, for the ground level's tabulated quadrupole moment Q of −543 mb (Stone, IAEA, INDC(NDS)-0833, 2021). A site's number counts its element's sites in the structure's order.", "The hyperfine field rests on the calculated magnetic order, leaves out its orbital and dipolar parts, and isn't given as a value. At Sb in Pd₂MnSb it was 15% too large (Phys. Rev. C 13, OSTI 7362589).", "The isomer shift is against InSb, from the density at the nucleus by a straight line that is fitted to the measured shifts of 16 sites. In our tests that line put InSb itself at +0.47 mm/s, and not at zero. How well it ranks similar crystals hasn't been tested.", "Spin–orbit coupling is left out, which can move the gradients at and beside Sb. In our tests it moved some heavy elements' by next to nothing, and Bi's in Bi₂Se₃ by over half.", "The gradients are those of the magnetic state, whose order, uneven filling of the orbitals or slight distortion can give a site a gradient or an asymmetry that the structure's symmetry forbids.", "Where the asymmetry is near 1, the signs and Vzz's axis say little.", "The remaining notes are on the crystal's structure and ground state.", "The magnetic orders were compared without spin–orbit coupling, which is strong on Ru, and can change which is lowest.", "r²SCAN can give a metal moments that are too large, or that the real one lacks, and can choose the wrong order."], "caution": "The crystal's structure or ground state is in some doubt; see the notes after the results.", "structure": {"cell": {"a": 4.503, "c": 10.184}, "sites": [["La", "2g", 0, 0.5, 0.2443], ["Ni", "1a", 0, 0, 0], ["Ni", "2g", 0, 0.5, 0.6181], ["Ru", "1b", 0.5, 0.5, 0], ["Sb", "1c", 0.5, 0.5, 0.5], ["Sb", "1d", 0, 0, 0.5], ["Sb", "2g", 0, 0.5, 0.8666]], "relaxed_in": "r²SCAN", "starting_structure": "a calculated one from the Alexandria database"}, "values": {"sites": {"Sb1": {"isomer_shift_mm_per_s": 0.23, "quadrupole_coupling_mm_per_s": 8.45, "Vzz_1e21_V_per_m2": -19.3, "asymmetry": 0, "Vzz_axis": "along c", "contact_hyperfine_field_T": null}, "Sb2": {"isomer_shift_mm_per_s": 0.45, "quadrupole_coupling_mm_per_s": 7.87, "Vzz_1e21_V_per_m2": -17.9, "asymmetry": 0, "Vzz_axis": "along c", "contact_hyperfine_field_T": null}, "Sb3": {"isomer_shift_mm_per_s": 2.24, "quadrupole_coupling_mm_per_s": 2.25, "Vzz_1e21_V_per_m2": -5.14, "asymmetry": 0.89, "Vzz_axis": "at right angles to c", "contact_hyperfine_field_T": null}}, "mean_isomer_shift_mm_per_s": 1.29}, "ground_state": {"method": "r²SCAN", "program": "dft", "energy_above_hull_meV_per_atom": 46, "magnetic_order": "ferromagnetic", "kind_of_order_is_decided_in_this_method": false}, "notes_on_the_results": {"notes": ["At Sb1 the calculation gives a contact hyperfine field of +0.5 T, counted as positive along the crystal's net spin moment.", "At Sb2 the calculation gives a contact hyperfine field of −0.6 T, counted as positive along the crystal's net spin moment.", "At Sb3 the calculation gives a contact hyperfine field of +6.3 T, counted as positive along the crystal's net spin moment.", "By Löwdin's projections, Sb1's valence shell holds 1.63 s and 3.51 p electrons, of which the p orbital along the axis of Vzz holds 1.32 electrons, and the two across it 1.10 each on average; Sb2's valence shell holds 1.62 s and 3.53 p electrons, of which the p orbital along the axis of Vzz holds 1.32 electrons, and the two across it 1.11 each on average; Sb3's valence shell holds 1.51 s and 3.63 p electrons, of which the p orbital along the axis of Vzz holds 1.19 electrons, and the two across it 1.22 each on average. These counts move charge from anions to cations, so they compare only between sites with like neighbours, and to about 0.03 electron. In our tests such counts followed large changes of a gradient, but not always those of about 10%. In a few test crystals an s electron was worth about −19 mm/s of shift, and a p electron +1.", "The remaining notes are on the crystal's structure and ground state.", "The magnetic order is undecided, since the lowest states are too close to rank with confidence."]}, "run_times": {"this_property": ["r²SCAN single point with electric field gradients, 2 runs (10 atoms, spin-polarised): 1.9 min (968 k-points) and 4.3 min (1,960 k-points) on 16 vCPUs (Intel Xeon).", "r²SCAN single point (10 atoms, 512 k-points, spin-polarised): 77 s on 16 vCPUs (Intel Xeon).", "Together these used 2.0 vCPU-hours."]}}